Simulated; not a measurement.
{"formula": "SrCa2F7", "space_group": "Cm", "property": "relaxed structure and formation energy", "method": {"name": "r²SCAN", "program": "dft", "known_error": "On oxides and halides in our tests, it missed measured formation enthalpies by 0.07 eV per atom and volumes by 1% on average. Its competing phases and elements may have used any of our builds. Put on one zero, their energies agreed within 0.13 meV per atom in nine of ten, but about one magnetic run in fifty ended in another state."}, "notes": ["The hull is built from a list of measured and predicted phases of these elements, in the same method. Most of those were relaxed by a learned potential and then loosely by DFT, which in a few left the potential's cell as it was.", "A label such as Ca1 counts that element's sites, in the structure's order.", "The formation energy is relative to fcc Sr (ferromagnetic in r²SCAN, unlike the real metal; the moments lower that metal by about 8 meV per Sr atom), fcc Ca and F₂ molecules.", "Our list of phases has no other structure of this formula, so none was compared.", "Where the moments lie on non-metals, the gap in r²SCAN can be far narrower than a hybrid functional's.", "r²SCAN can choose the wrong magnetic order, or give one to a crystal that really has none."], "caution": "Some of these results are doubtful; see the notes after them.", "structure": {"cell": {"a": 6.791, "b": 3.982, "c": 9.895, "beta": 93.66}, "sites": [["Sr", "2a", 0, 0, 0], ["Ca", "2a", 0.2844, 0, 0.3531], ["Ca", "2a", 0.639, 0, 0.6674], ["F", "2a", 0.2982, 0, 0.588], ["F", "2a", 0.3477, 0, 0.0906], ["F", "2a", 0.6182, 0, 0.4358], ["F", "2a", 0.6483, 0, 0.1765], ["F", "2a", 0.6585, 0, 0.9021], ["F", "2a", 0.9367, 0, 0.2814], ["F", "2a", 0.9794, 0, 0.7436]], "relaxed_in": "r²SCAN", "before_relaxation": {"source": "a calculated one from the Alexandria database", "space_group": "Cm", "cell": {"a": 6.946, "b": 3.985, "c": 10.182, "beta": 94.53}, "sites": [["Sr", "2a", 0, 0, 0], ["Ca", "2a", 0.2675, 0, 0.3633], ["Ca", "2a", 0.631, 0, 0.6729], ["F", "2a", 0.2877, 0, 0.5935], ["F", "2a", 0.3451, 0, 0.0841], ["F", "2a", 0.6015, 0, 0.4444], ["F", "2a", 0.6391, 0, 0.1825], ["F", "2a", 0.6589, 0, 0.9032], ["F", "2a", 0.9198, 0, 0.2967], ["F", "2a", 0.9726, 0, 0.7465]]}}, "values": {"formation_energy_eV_per_atom": -3.761, "energy_above_hull_meV_per_atom": 63, "cohesive_energy_eV_per_atom": 4.97, "band_gap_eV": 1.29, "gap_is_direct": false, "least_direct_gap_eV": 1.3, "density_g_per_cm3": 3.74, "volume_Å3_per_atom": 13.35, "magnetic_order": "ferromagnetic", "kind_of_order_is_decided_in_this_method": false, "net_moment_μB_per_formula_unit": 1.0, "dimensions_of_bonding": 3, "is_polar": true, "nearest_neighbours_Å": {"F–F": 2.16, "Ca–F": 2.29, "Sr–F": 2.44}, "neighbours": {"Sr": "11 F at 2.44 to 3.05 Å", "Ca1": "11 F (10 at 2.32 to 2.77 and 1 at 3.12 Å)", "Ca2": "8 F at 2.29 to 2.42 Å [CaF₈ cube]", "F1 and F3": "4 Ca at 2.29 to 2.45 Å", "F2": "1 F at 2.16 Å, 3 Sr (2 at 2.44 and 1 at 2.47 Å) and 1 Ca at 2.66 Å", "F4": "2 F at 2.16 Å (174° apart), 3 Ca (2 at 2.77 and 1 at 3.12 Å) and 3 Sr (2 at 2.79 and 1 at 3.05 Å)", "F5": "1 Ca at 2.32 Å and 3 Sr (1 at 2.46 and 2 at 2.49 Å)", "F6": "1 F at 2.16 Å, 3 Ca (2 at 2.37 and 1 at 2.42 Å) and 1 Sr at 2.84 Å", "F7": "3 Ca (1 at 2.39 and 2 at 2.41 Å) and 1 Sr at 2.53 Å"}, "shortest_distances_of_other_pairs_Å": {"Ca–Ca": 3.81, "Sr–Ca": 3.88, "Sr–Sr": 3.94}, "lowest_mixture_of_other_formulas": [{"formula": "CaF2", "space_group": "Fm-3m", "share_of_atoms": 0.6, "formation_energy_eV_per_atom": -4.245, "structure_is_from": "the Materials Project"}, {"formula": "SrF2", "space_group": "Fm-3m", "share_of_atoms": 0.3, "formation_energy_eV_per_atom": -4.24, "structure_is_from": "the Materials Project"}, {"formula": "F2", "space_group": "C2/c", "share_of_atoms": 0.1, "formation_energy_eV_per_atom": -0.048, "structure_is_from": "the Materials Project"}], "energy_above_that_mixture_meV_per_atom": 63}, "notes_on_the_results": {"notes": ["DFT reaches this structure both by itself and after a learned potential has taken the relaxation's first steps. No distortion of lower symmetry was looked for, except any that an order of spins or orbitals brings, so the crystal may be unstable against one.", "Through its 11 F, Sr shares faces with 6 Sr and 3 Ca, edges with 3 Ca, and corners with 3 Ca. Through its 11 F, Ca1 shares faces with 3 Sr and 6 Ca, edges with 3 Ca, and corners with 3 Sr. Through its 8 F, Ca2 shares edges with 3 Sr and 9 Ca.", "The magnetic order is undecided, since the lowest states are too close to rank with confidence.", "The band gap is indirect, from the zone-boundary point k = (1, 0, 0) to a point near k = (0.64, 0, 0.07). Both edges of the gap belong to the minority spin. The least direct gap within one spin lies at the zone-boundary point k = (1, 0, 0). Here k is in the reciprocal axes of the conventional cell."]}, "run_times": {"relaxation_and_ground_state": ["The learned potential PET-MAD, first guess at the structure, which DFT may not use (10 atoms): 13 s on 4 vCPUs (Intel Xeon).", "r²SCAN single point, 10 runs: from 11 s (10 atoms, 72 k-points, light settings) to 21 s (10 atoms, 144 k-points, spin-polarised, light settings) on 4 vCPUs (AMD EPYC), summing to 2.7 min.", "r²SCAN single point, 8 runs (spin-polarised): from 8 s (20 atoms, 36 k-points, light settings) to 38 s (40 atoms, 72 k-points) on 16 vCPUs (AMD EPYC), summing to 2.2 min.", "r²SCAN relaxation, 2 runs (10 atoms, spin-polarised): 11 s (50 k-points, 8 steps) and 27 s (288 k-points, 9 steps) on 16 vCPUs (AMD EPYC).", "r²SCAN single point with band energies, 2 runs (10 atoms, 288 k-points, spin-polarised): 12 s (bands at 25 k-points) and 22 s (bands at 113 k-points) on 16 vCPUs (AMD EPYC).", "Together these used 67 vCPU-minutes."]}}